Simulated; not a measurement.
{"formula": "RbGd2CuSe4", "space_group": "Cmcm", "property": "lattice thermal conductivity", "of": {"temperature_K": 600}, "method": {"name": "the phonons' Boltzmann equation with three-phonon, four-phonon and isotope scattering but none by spins, and wave-like tunnelling between branches, on forces from r²SCAN+rVV10", "program": "The DFT code, phono3py 4.13 and FourPhonon 1.3, with our own scripts for the force constants", "known_error": "In our test of r²SCAN near 300 K on 7 crystals with such strongly damped phonons, it was typically a factor of 1.4 from the measured value, and mostly too low. None of those was a metal or a magnet, or held hydrogen."}, "notes": ["The conductivity is a mean over directions, for the perfect lattice as it is at 0 K, whether or not that survives to this temperature.", "The force constants were fitted to the forces in 86 randomly displaced supercells, with Born charges found by perturbation theory with PBEsol, on the crystal as relaxed in that.", "The forces are those of the antiferromagnetic state that was calculated, at 0 K. Heat that the spins carry is left out, and so is their scattering of phonons. That scattering would lower the lattice's part, above all where the spins are disordered. In our test at 300 K, MnF₂, MnO and MnTe, and NiO and Fe₂O₃ with a U, came out at 0.7 to 1.4 times their measured conductivities, but Cr₂O₃ at 3.4 times.", "The strongest bonds set the cubic forces' share, which says little of a loosely held atom.", "The carriers' medians are weighted by the heat that each mode carries, and that of the free path needn't be the product of the other two. These medians follow whichever modes still carry the heat, so more scattering can raise them.", "Branches are counted from the lowest at each wavevector.", "The phonons' mesh has 750 wavevectors, and a listed mode's share of the heat is that of all its equivalent wavevectors together. The modes nearest Γ also stand for the longer waves that the mesh misses, so their shares, and those of the lowest frequencies, depend on the mesh. The four-phonon rates are sampled at random, so the lifetime and share of a mode that is scattered mostly that way can be far off.", "Tunnelling between branches is in the conductivity, and is left out of the shares of the heat and of the medians.", "An element's sites are numbered in the order in which the structure lists them.", "The heat capacity and the diffusivity too are the vibrations' alone.", "Wavevectors q are in the reciprocal axes of the conventional cell.", "The remaining notes are on the crystal's structure and ground state.", "r²SCAN+rVV10 can choose the wrong magnetic order, or give one to a crystal that really has none."], "caution": "Some of these results are doubtful; see the notes after them.", "structure": {"cell": {"a": 4.139, "b": 14.245, "c": 14.341}, "sites": [["Rb", "4c", 0, 0.1089, 0.25], ["Gd", "8f", 0, 0.3655, 0.0627], ["Cu", "4c", 0, 0.8372, 0.25], ["Se", "4a", 0, 0, 0], ["Se", "4c", 0, 0.4293, 0.25], ["Se", "8f", 0, 0.2633, 0.6117]], "relaxed_in": "r²SCAN+rVV10", "starting_structure": "a measured one from the Crystallography Open Database"}, "values": {"conductivity_W_per_m_K": 1.1, "conductivity_by_axis_W_per_m_K": {"a": 1.6, "b": 0.87, "c": 0.93}, "isotopically_pure_conductivity_W_per_m_K": 1.1, "conductivity_in_100_nm_grains_W_per_m_K": 0.92, "conductivity_by_axis_within_one_100_nm_grain_W_per_m_K": {"a": 1.3, "b": 0.67, "c": 0.75}, "frequency_below_which_heat_is_carried_in_100_nm_grains_cm-1": {"50%": 41, "90%": 90}, "percent_of_heat_by_the_lowest_three_branches_in_100_nm_grains": 57, "lattice_thermal_diffusivity_mm2_per_s": 0.73, "isochoric_heat_capacity_MJ_per_m3_K": 1.55, "heat_carriers": {"median_free_path_nm": 16, "median_speed_km_per_s": 1.8, "median_lifetime_ps": 7.8, "percent_of_heat_capacity_that_carries_half_the_heat": 0.98}, "frequency_below_which_heat_is_carried_cm-1": {"50%": 35, "90%": 80}, "percent_of_heat_by_frequency_cm-1": {"0 to 20": 22, "20 to 40": 34, "40 to 60": 23, "60 to 80": 10, "80 to 100": 4, "100 to 120": 2, "over 120": 4}, "percent_of_heat_by_branch": {"1": 24, "2": 22, "3": 18, "4": 8, "5": 6, "6": 2, "7 to 48": 19}, "modes_that_carry_the_most_heat": [{"branch": 3, "at": "q = (0, 1/5, 0)", "equivalent_wavevectors": 2, "frequency_cm-1": 16, "speed_km_per_s": 3.4, "lifetime_ps": 60, "percent_of_heat": 3.4}, {"branch": 3, "at": "q = (0, 0, 1/5)", "equivalent_wavevectors": 2, "frequency_cm-1": 18, "speed_km_per_s": 3.6, "lifetime_ps": 37, "percent_of_heat": 2.4}, {"branch": 2, "at": "q = (1/15, 1/5, 0)", "equivalent_wavevectors": 4, "frequency_cm-1": 14, "speed_km_per_s": 2.0, "lifetime_ps": 60, "percent_of_heat": 2.2}, {"branch": 3, "at": "q = (0, 1/5, 1/5)", "equivalent_wavevectors": 4, "frequency_cm-1": 23, "speed_km_per_s": 3.3, "lifetime_ps": 24, "percent_of_heat": 2.2}, {"branch": 3, "at": "q = (1/15, 0, 0)", "equivalent_wavevectors": 2, "frequency_cm-1": 22, "speed_km_per_s": 4.0, "lifetime_ps": 23, "percent_of_heat": 2.1}, {"branch": 2, "at": "q = (1/15, 0, 1/5)", "equivalent_wavevectors": 4, "frequency_cm-1": 17, "speed_km_per_s": 2.3, "lifetime_ps": 35, "percent_of_heat": 1.7}, {"branch": 2, "at": "q = (1/15, 1/5, 1/5)", "equivalent_wavevectors": 8, "frequency_cm-1": 19, "speed_km_per_s": 2.2, "lifetime_ps": 20, "percent_of_heat": 1.6}, {"branch": 1, "at": "q = (1/15, 1/5, 1/5)", "equivalent_wavevectors": 8, "frequency_cm-1": 16, "speed_km_per_s": 2.0, "lifetime_ps": 26, "percent_of_heat": 1.6}], "heat_capacity_weighted_anharmonic_linewidth_percent_of_frequency": 4.9, "that_linewidth_without_four_phonon_scattering_percent": 2.8, "cubic_forces_at_classical_thermal_displacements_percent_of_harmonic": 30, "four_phonon_percent_of_heat_carrying_phonons_scattering": 20, "tunnelling_percent_of_conductivity": 17}, "ground_state": {"method": "r²SCAN+rVV10", "program": "dft", "energy_above_hull_meV_per_atom": 0, "magnetic_order": "antiferromagnetic"}, "notes_on_the_results": {"notes": ["The conductivity would be 27% higher without four-phonon scattering, and 1% lower in the relaxation-time approximation.", "Our own correction for the longest sound waves, which phono3py's mesh samples poorly, gives 9% of the conductivity.", "The grains' walls are taken to scatter every phonon. The conductivity in grains includes 0.19 W/(m K) of tunnelling, which was calculated again with the walls' scattering added to the modes' widths. The values by axis within one grain include tunnelling.", "Tunnelling isn't calculated again for the mean values without four-phonon scattering and with one isotope of each element, but is held at 0.19 W/(m K).", "By the fitted force constants, the lowest optical mode at Γ is 29 cm⁻¹, with 44% of its kinetic energy on Gd, 42% on Se (21% on Se3 and 19% on Se1) and 13% on Rb; and the lowest mode of the waves that double the cell, at q = (0, 0, 1/2), is 19 cm⁻¹, moving the atoms mostly along b, with 43% of its kinetic energy on Gd and 41% on Se (20% on Se3 and 12% on Se1). Under 40 cm⁻¹ the fit can be off by tens of cm⁻¹, and can hide a weak instability. A mode can be low because its atoms are heavy, so these shares needn't show which atom is held most loosely.", "At 600 K its phonons are strongly damped. Heat then also shifts their frequencies, which is left out, and can change the value by a third or more.", "A separate calculation of its harmonic spectrum, by frozen waves, found no imaginary mode at its own wavevectors.", "The remaining notes are on the crystal's structure and ground state.", "At its size, the gap in r²SCAN+rVV10 is typically 20 to 40% too narrow, by our tests, and can be under half the real one."]}, "run_times": {"this_property": ["Drawing of randomly displaced supercells: 1 s on 4 vCPUs (AMD EPYC).", "r²SCAN+rVV10 single point, 90 runs (spin-polarised): from 28 s (64 atoms, 3 k-points) to 4.4 min (80 atoms, 12 k-points) on 16 vCPUs, summing to 1.7 h.", "PBEsol single point, 2 runs (16 atoms, spin-polarised): 28 s (24 k-points) and 61 s (96 k-points) on 4 vCPUs (AMD EPYC).", "PBEsol relaxation (16 atoms, 48 k-points, spin-polarised, 5 steps): 27 s on 16 vCPUs (AMD EPYC).", "PBEsol single point with band energies, 2 runs (16 atoms, 96 k-points, spin-polarised): 22 s (bands at 8 k-points) and 66 s (bands at 84 k-points) on 16 vCPUs (AMD EPYC).", "PBEsol DFPT permittivity and Born charges with their ground state (16 atoms, 80 k-points, further k-points of its own for the field's response, spin-polarised): 3.2 min on 16 vCPUs (AMD EPYC).", "phono3py and FourPhonon, phonon Boltzmann transport with three-phonon scattering and randomly sampled four-phonon processes, after a fit of force constants to given forces (16 atoms, 750 three-phonon q-points): 7.4 min on 16 vCPUs (AMD EPYC).", "Together these used 30 vCPU-hours."]}}